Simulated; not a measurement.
{"formula": "ScHf2Co", "space_group": "Cmcm", "property": "magnetic ground state among collinear orders", "method": {"name": "r²SCAN", "program": "dft", "known_error": "On metals with no moment on V to Ni or in an f shell in our tests, it told rightly whether a magnet has a net moment or is an antiferromagnet in 4 of 7, gave moments to 7 of 18 that have no magnetic order, and made weak magnets' moments several times too large. Its competing phases and elements may have used any of our builds. Put on one zero, their energies agreed within 0.13 meV per atom in nine of ten, but about one magnetic run in fifty ended in another state."}, "notes": ["The moments are spins alone, and a site's is that within a sphere whose radius is about 0.4 of its atom's shortest bond.", "The values with spin–orbit coupling rest on a further run, with no atom moved and the spins started along c. All the others leave it out.", "The polarisation is averaged over about 0.1 eV.", "r²SCAN puts the magnetic metals Cr, Fe and Co too low in energy beside many of their compounds, so one that has been made can seem unstable, most of all where that element is among its competing phases."], "caution": "Some of these results are doubtful; see the notes after them.", "values": {"magnetic_order": "ferromagnetic", "kind_of_order_is_decided_in_this_method": false, "net_moment_μB_per_formula_unit": 0.36, "magnetisation_T": 0.054, "site_moments_μB": {"Sc": 0.1, "Co": 0.07}, "spin_polarisation_at_fermi_level_percent": 6, "with_spin_orbit": {"net_spin_moment_μB_per_formula_unit": 0.27}, "without_it_on_the_same_k_points": {"net_spin_moment_μB_per_formula_unit": 0.37}, "list_of_orders": [{"order": "parallel spins", "energy_meV_per_magnetic_atom": 0}, {"order": "no moments", "energy_meV_per_magnetic_atom": 1.6}]}, "structure": {"cell": {"a": 4.321, "b": 10.669, "c": 6.797}, "sites": [["Sc", "4c", 0, 0.0485, 0.25], ["Hf", "8f", 0, 0.3512, 0.0363], ["Co", "4c", 0, 0.7992, 0.25]], "relaxed_in": "r²SCAN", "starting_structure": "a calculated one from the Alexandria database"}, "ground_state": {"method": "r²SCAN", "program": "dft", "energy_above_hull_meV_per_atom": 124}, "notes_on_the_results": {"notes": ["By their coarse meshes of k-points, the list's energies can be several meV off.", "The magnetic order is undecided, since the lowest states are too close to rank with confidence. One of them has no moments, and the values are for another. DFT often gives a metal weak moments that the real one lacks, so this one's may not be real.", "This is the lowest state found from nine collinear starts. The list's distances and energies, per Sc or Co atom, are from rougher runs with fewer k-points, on the structure relaxed from parallel spins. With the two compared states relaxed and with the full k-points, the best other state lies 1.1 meV per Sc or Co atom higher."]}}